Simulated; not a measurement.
{"formula": "HfZrMoPd", "space_group": "P4mm", "property": "orbital make-up of the electronic states", "method": {"name": "r²SCAN, with Löwdin's projections of the states", "program": "our DFT code", "known_error": "In our tests on 61 crystals, our DFT code and VASP agreed within 0.05 eV on a centre and 1 point on a share nine times in ten, but another choice of orbitals often changes a share by 10 to 60% of itself, and typically moves a centre by 0.1 eV, or by 0.3 for an early metal's d and 0.7 for a metal's p."}, "notes": ["Our DFT code projects the states on free atoms' orbitals, made orthogonal by Löwdin's method, and our own script averages over energy, so counts and shares are approximate.", "A shell's centre is the mean energy of the middle 80% of its filled states, over all its element's atoms, and its marks are the means around their 10% and 90% points. Its count includes its share of the bonds, so a formally empty shell has one too.", "Energies are from the Fermi level, and states are counted down to −12 eV, or −17 for Hf 5d, Zr 4d and Mo 4d. A shell may have gaps between its marks, so its centre is a mean and needn't be a level. Weight in a distant band can pull a mark far out, and the centre too.", "Densities of states are of both spins, and are converged to about 5%, except beside narrow peaks and in dips. Those at the Fermi level are averaged over about 0.1 eV, so beside a steep edge they take in its tail.", "The rest of the states lies in shells that aren't named, such as most elements' outer s, or in no orbital, as between the atoms. Most metals' empty p shells aren't projected on, so their neighbours' counts and shares take in part of that weight.", "These states are calculated without spin–orbit coupling, which would split Hf 5d."], "structure": {"cell": {"a": 3.337, "c": 6.57}, "sites": [["Hf", "1a", 0, 0, 0], ["Zr", "1a", 0, 0, 0.4816], ["Mo", "1b", 0.5, 0.5, 0.2397], ["Pd", "1b", 0.5, 0.5, 0.7453]], "relaxed_in": "r²SCAN", "starting_structure": "a calculated one from the Alexandria database"}, "values": {"filled_shells": {"Hf 5d": {"electrons_per_atom": 2.9, "centre_eV": -2.18, "lower_mark_eV": -4.4, "upper_mark_eV": -0.5}, "Zr 4d": {"electrons_per_atom": 3.0, "centre_eV": -2.04, "lower_mark_eV": -4.3, "upper_mark_eV": -0.5}, "Mo 4d": {"electrons_per_atom": 5.5, "centre_eV": -1.62, "lower_mark_eV": -3.4, "upper_mark_eV": -0.5}, "Pd 4d": {"electrons_per_atom": 9.2, "centre_eV": -3.83, "lower_mark_eV": -4.7, "upper_mark_eV": -2.3}}, "states_at_the_fermi_level_per_eV_per_atom": 0.63, "mean_states_per_eV_per_atom_in_ranges_from_the_fermi_level": {"−1.5 to 0 eV": 1.03, "−0.3 to 0 eV": 0.6, "0 to 0.3 eV": 0.58, "0 to 1.5 eV": 0.69}, "shares_at_the_fermi_level_percent": {"Mo 4d": 40, "Zr 4d": 20, "Hf 5d": 19, "Pd 4d": 6, "the rest": 15}, "states_at_the_fermi_level_per_eV_per_atom_of_its_element": {"Hf 5d": 0.49, "Zr 4d": 0.5, "Mo 4d": 1.01, "Pd 4d": 0.14}}, "ground_state": {"method": "r²SCAN", "program": "our DFT code", "energy_above_hull_meV_per_atom": 1, "magnetic_order": "none"}, "notes_on_the_results": {"notes": ["Within 1.5 eV of the Fermi level the density of states, per eV and atom and averaged over about 0.1 eV, is highest (1.39) at −1.00 eV. It stays above half of that from −2.08 to −0.38 eV, which reaches beyond those 1.5 eV. Within 1.5 eV of the Fermi level it is lowest (0.33) at the upper end of that range."]}, "run_times": {"this_property": ["Our DFT code, r²SCAN single point with density of states (4 atoms, 726 k-points, 4,000-point k-mesh for the density of states): 47 s on 4 vCPUs (AMD EPYC)."]}}